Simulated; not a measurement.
{"formula": "Y3Zn3Ga", "space_group": "Imm2", "property": "Bader charges", "method": {"name": "r²SCAN, with Bader's analysis of the density", "program": "our DFT code", "known_error": "In our tests on over 100 crystals, our DFT code's and VASP's mean charges of an element differed by 0.01 e in the median, and by about 0.3 e at most, in perchlorates, where our DFT code's match a calculation with all the electrons."}, "notes": ["Sites are numbered by element in the order of the structure's list, and are given only where an element's atoms differ by 0.05 e or more.", "A Bader charge is not an oxidation state: in a salt it's usually smaller, and in an alloy it also counts how the atoms share the space.", "Our own script averages the atoms' charges, and gives any maximum of the density on a bond between two like atoms of a non-metal or metalloid to those atoms.", "Electrons between the atoms, as in an electride, count as an atom's unless the density has a maximum there.", "The remaining notes are on the crystal's structure and ground state.", "r²SCAN can give a metal moments that are too large, or that the real one lacks, and can choose the wrong order."], "caution": "The crystal's structure or ground state is in some doubt; see the notes after the results.", "structure": {"cell": {"a": 3.736, "b": 4.327, "c": 19.13}, "sites": [["Y", "2a", 0, 0, 0], ["Y", "2a", 0, 0, 0.3815], ["Y", "2b", 0, 0.5, 0.1904], ["Zn", "2a", 0, 0, 0.5523], ["Zn", "2a", 0, 0, 0.8282], ["Zn", "2b", 0, 0.5, 0.757], ["Ga", "2b", 0, 0.5, 0.6261]], "relaxed_in": "r²SCAN", "starting_structure": "a calculated one from the Alexandria database"}, "values": {"mean_charges_e": {"Y": 1.49, "Zn": -1.14, "Ga": -1.05}, "charges_of_unlike_sites_e": {"Y1": 1.41, "Y2": 1.43, "Y3": 1.64, "Zn1": -1.25, "Zn2": -1.33, "Zn3": -0.84}, "mean_basin_volumes_Å3": {"Y": 18.3, "Zn": 25.1, "Ga": 24.2}}, "ground_state": {"method": "r²SCAN", "program": "our DFT code", "energy_above_hull_meV_per_atom": 52, "magnetic_order": "ferromagnetic", "kind_of_order_is_decided_in_this_method": false}, "notes_on_the_results": {"notes": ["The remaining notes are on the crystal's structure and ground state.", "The magnetic order is undecided, since the lowest states are too close to rank with confidence."]}, "run_times": {"this_property": ["Our DFT code, r²SCAN single point with Bader charges, 2 runs (7 atoms, 560 k-points, spin-polarised): 50 s to 1.7 min each on 16 vCPUs (AMD EPYC)."]}}